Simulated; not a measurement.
{"formula": "Bi3O4Cl", "space_group": "C2/c", "property": "the gap in a hybrid that is tuned to an exact condition in this crystal", "method": {"name": "an optimally tuned hybrid, starting from the crystal as relaxed in r²SCAN", "program": "Our DFT code; Quantum ESPRESSO 7.5 and the patched development version 8.0dev_s227 for the tuning; Wannier90 4.0.3", "run_in": "an optimally tuned hybrid with spin–orbit coupling", "in_general": "It is a PBE-based variant of Wing et al.'s hybrid (arXiv:2012.03278). Exact exchange has a share 1/ε∞ at long range. At short range it is tuned until removing an electron from a valence Wannier function costs its level's depth. Elements beyond Ni bring spin–orbit coupling. On 16 simple solids' measured cells, ours missed measured gaps by 0.13 eV on average, 0.4 at worst, allowing for omitted zero-point motion. Quantum ESPRESSO gives the energies, Wannier90 the function, pydefect the images' term and our DFT code the bands. Our own scripts find the share and the function's level and spread, and take spin–orbit coupling and off-mesh edges from a simpler hybrid.", "caveats": ["With r²SCAN's permittivity in place of a hybrid's, this version's gaps lay 0.1 eV under the published method's on average in 16 solids, and 0.3 eV under at most."]}, "notes": ["The crystal as relaxed in r²SCAN was calculated, with no atom moved, in a hybrid based on PBE whose share of exact exchange changes smoothly with the distance between electrons, from one value to another, and is half-way at 1.3 Å. That distance, set by a range parameter of 0.2 per bohr, is held fixed. Quantum ESPRESSO and Wannier90 tuned the share, and our DFT code gave the bands.", "None of the solids behind this hybrid's stated error has an element beyond Ba, so its error here may be larger."], "structure": {"cell": {"a": 19.452, "b": 5.692, "c": 5.73, "beta": 105.69}, "sites": [["Bi", "4e", 0, 0.704, 0.25], ["Bi", "8f", 0.1455, 0.2051, 0.4365], ["O", "8f", 0.0648, 0.4312, 0.4829], ["O", "8f", 0.0927, 0.039, 0.1082], ["Cl", "4c", 0.25, 0.25, 0]], "relaxed_in": "r²SCAN", "starting_structure": "a measured one from the Crystallography Open Database"}, "values": {"band_gap_by_the_optimally_tuned_hybrid_in_eV": 3.69, "excess_of_the_least_direct_gap_over_the_band_gap_by_the_optimally_tuned_hybrid_in_eV": 0, "tuned_share_of_exact_exchange_at_short_range_in_%": 19.7, "spread_of_the_Wannier_function_that_it's_tuned_on_in_Å²": 1.17}, "notes_on_the_results": {"notes": ["At long range the share is 20.1%, the inverse of the electronic permittivity, which by perturbation theory in r²SCAN is 4.97, the mean of the principal values 4.87, 4.92 and 5.12.", "The share at short range was tuned on a Wannier function of the topmost isolated valence bands (15 per formula unit). Of the functions nearest to O, which make up 84% of the levels near the valence top, it had the highest mean level in a first trial. Its centre is at O, and its spread is 1.17 Å².", "In exact theory, taking an electron out of the highest filled level costs just that level's depth. A solid's bands are too spread out to show whether a hybrid obeys this, so it is asked of the function. In a cell of 32 atoms, with 0.48 eV added for the hole's periodic images, taking the electron out cost 0.07 eV more than the depth at a share of 18%, and 0.37 eV less than the depth at a share of 28%. A straight line through those gives the tuned share, 19.7%. An error of a tenth in the images' term would move that by 1.1 points.", "Band gap in the tuned hybrid, with spin–orbit coupling: 3.69 eV, direct, at the zone-boundary point k = (1, 0, 0). Without the coupling the band gap is 3.93 eV, and indirect. The change that the coupling makes was found on a coarser k-mesh. Here k is in the reciprocal axes of the conventional cell."]}, "run_times": {"this_calculation": ["Our DFT code, r²SCAN DFPT permittivity and Born charges with their ground state (16 atoms, 36 k-points, further k-points of its own for the field's response): 21 s on 16 vCPUs (AMD EPYC).", "pydefect, image-charge correction: 2 s on 4 vCPUs (AMD EPYC).", "Our DFT code, PBE-based global hybrid single point with band energies, 2 runs (16 atoms): 76 s (20 k-points, bands at 5 k-points) and 77 s (15 k-points, bands at 6 k-points) on 16 vCPUs (Intel Xeon).", "Our DFT code, range-separated hybrid single point, 2 runs (16 atoms): 17 s (15 k-points) and 42 s (20 k-points) on 16 vCPUs.", "Our DFT code, PBE-based global hybrid+SOC single point with band energies (16 atoms, 15 k-points, bands at 3 k-points): 3.0 min on 16 vCPUs (AMD EPYC)."]}}